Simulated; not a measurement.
{"what": "the Al 2p, Ga 2p, In 3d and O 1s XPS lines at a defect", "defect": "a vacancy of O", "place": "0.1 Å into the amorphous In₃GaZn₂O₈ from interface 1, amorphous In₃GaZn₂O₈ under amorphous Al₂O₃", "stack": "amorphous Al₂O₃ on amorphous In₃GaZn₂O₈", "series": ["XPS lines: the O vacancy in a stack of amorphous Al₂O₃ on amorphous In₃GaZn₂O₈, by its depth at interface 1, amorphous In₃GaZn₂O₈ under amorphous Al₂O₃"], "model": "The clean cell has 270 atoms and is 11.0 × 11.0 Å in the plane. It repeats 15 Å of amorphous In₃GaZn₂O₈ and 12 Å of amorphous Al₂O₃, with no vacuum. The periodic stack has 15 Å of amorphous In₃GaZn₂O₈ and 12 Å of amorphous Al₂O₃, with two abrupt interfaces and no hydrogen. Both glasses were melted and quenched together, with walls to keep their cations from mixing, on the learned potential NEP89, and then annealed on the learned potential PET-MAD, while a restraint kept the layers from polarising along the normal. This one was chosen from 8 that r²SCAN relaxed, by their energies, gaps, built-in fields and odd coordinations. It was quenched as InGaZnO₄, and In then replaced half of the Ga, evenly in depth and on the sites with more neighbours. r²SCAN aged it by keeping whichever of 882 local disturbances lowered it, and relaxed its atoms and its period at a fixed area. The glass rearranged on that replacement, with atoms moving by up to 2.1 Å, so a site may have other neighbours than in the InGaZnO₄ stack. It is one model of many possible local structures.", "method": "XPS binding energies by ΔSCF in VASP 6.6.1, with plane waves to 420 eV and PAW potentials, in the screened hybrid HSE06, the meta-GGA r²SCAN and the GGA PBEsol, each self-consistent. A binding energy is the total energy with one core electron taken from one atom, less the ground state's, with the atoms held. The valence electrons relax about the hole. The hole is spherical and has no spin, and the other core electrons are frozen, so there are no multiplets, spin–orbit splittings, satellites or widths. The structures were relaxed beforehand in our DFT code's HSE06. The runs have the one k-point (¼, ¼, ¼). The electron leaves the cell, and the hole's periodic images are removed by this study's own solution of Komsa and Pasquarello's model, with the layers' calculated optical permittivities. That leaves a lone hole at its nearest interface, with the thick layer on each side going on for ever, and with any layer of under 8.5 Å between them as it is. No layer has free carriers. The defect has the lowest form that a search found near its site, from starts that were built by rule or proposed by learned potentials. It's named as it was built, and its bonds show what it became. Only a few of the added and near atoms have a hole. Most near ones were picked for a bond to an added atom or for the largest change of their potential in our DFT code, so they aren't typical. Each charge has the spin that a search for lower electronic states found in our DFT code, and keeps it with the hole. Of the charges that stayed at the defect, those given are up to three that HSE06 has lowest as the Fermi level crosses the upper half of the gap of amorphous In₃GaZn₂O₈, with the one at its top, and the neutral one of a bare O vacancy. None under −4 was tried, and those over +4 only for some impurities and added protons. The defect's own images are removed by that model too, with static permittivities, and its cell is lined up with the clean stack at the far atoms. The PAW files are Al_GW, Ga_d, In_d, O and Zn. VASP's warning from BRMIX comes once, as a charged cell's run starts from neutral atoms' densities, and is harmless there. Where mixing didn't settle, a run went on by direct minimisation, and any error from FEXCP is that first try's.", "known_errors": "Against measurements, this study's HSE06 values (r²SCAN's at metals) were off on average by 0.32 eV (28.4%) in 55 shifts of atoms at interfaces or defects (with the right sign in 50 of the 51 of 0.3 eV or more), 0.33 eV (12.1%) in 16 shifts between layers (with the right sign in 16 of the 16 of 0.3 eV or more) and 0.42 eV (42% of a typical shift of 1 eV) in 38 lines counted from another element's or from a metal's Fermi level. Our marks are 25% with nine right signs in ten for each of the first two groups, and 0.5 eV for the third. By those, the first misses. Without GeO₂'s values, whose miss led us to change Ge's PAW file, the first group was 0.29 eV (26.6%) off, and the first misses. 49 more measured values have no calculated one. A measured peak's assignment to a bonding is itself often inferred, and some were measured on another shell, as Ga's and Ge's 3d. Of the shifts in the first two groups, Ga's 6 were 0.39 eV (55%) off, too small; In's 2 were 0.20 eV (41%) off, too small; O's 12 were 0.50 eV (32.1%) off. As a test of the frozen core, HSE06's shifts between gas molecules were set against all-electron ΔSCF in PySCF: Al 2p was, on average over 2 shifts, 0.15 eV (12%) off; Ga 2p was, on average over 2 shifts, 0.08 eV (5%) too large; In 3d was, in one shift, within 0.01 eV (1%); O 1s was, on average over 15 shifts, 0.02 eV (1%) off. In r²SCAN, a cell of twice the area moved six shifts in three clean stacks by up to 0.04 eV (4% of a shift of 1 eV), and a 4 × 4 mesh of k-points by up to 0.01. A shift between two layers includes this model's interface dipole. Its error can only be judged from the band offsets, which have the functional's own error too. Over this study's defects the size checks average 0.02, 0.03 and 0.07 eV at charges 0, ±1 and ±2 (about 9, 3 and 6% of the initial-state changes), though far-reaching forms have none. At ±3 and ±4, where few have one, the correction for the defect's images averages 0.4 eV (25%). No higher charge has one, so those are the least sure. ", "notes": ["With the defect in charge +2, O246 lies 1.4 Å from its own site in the clean stack; 6 bonds beyond the defect's own atoms have formed or broken, so the changes include a rearrangement of the stack.", "In charge 0, O246 lies between the defect and its periodic image. "], "conventions": "A shift is positive where the binding energy is higher, and counts from a layer's mean line in the clean stack: Al 2p and O 1s from that of the amorphous Al₂O₃ and Ga 2p, In 3d and O 1s from that of the amorphous In₃GaZn₂O₈. A mean line is that of the layer's regular inner atoms, with their mean initial state and the mean screening of up to three of them. A shift's initial-state part is that of the core's Kohn–Sham level in the ground state, and its final-state part is the rest, which comes from how the hole is screened. Where both layers have an element, each atom's shift counts from the layer in which it lies. No shift between the two layers is given, since this model's interface dipole is probably far from a real stack's. Each binding energy is calculated as a difference from the same line in a gas, and put on an absolute scale by the measured Al 2p at 79.33 eV in Al(C₅H₇O₂)₃ (as given in Schaaf, Lawrence Berkeley Laboratory preprint LBL-4176, 1975, on an old scale that is probably about 0.2 eV low) and O 1s at 539.9 eV in H₂O (as given in Huang, J. Chem. Theory Comput., 20, 7990, 2024). A shift uses no measured value. The valence edge of amorphous In₃GaZn₂O₈ is its bulk's, at the layer's middle in the clean stack, in each functional's own bands, and a crystal's includes spin–orbit coupling. Its distance from this cell's last filled level is our DFT code's, with r²SCAN's for PBEsol. A measurement from the Fermi level is higher by that level's height over the edge. An IAO charge is an atom's charge in our DFT code's intrinsic atomic orbitals, in HSE06, without the hole. Atoms keep their numbers in the clean stack. A depth counts from the plane that divides two layers, which an interface's own atoms can lie on either side of. Interface 1 is amorphous In₃GaZn₂O₈ under amorphous Al₂O₃. Interface 2 is amorphous In₃GaZn₂O₈ over amorphous Al₂O₃. Added atoms follow the last. A change is an atom's binding energy with the defect, less its own in the clean stack. Places in Å count from the defect's centre, with z across the layers. In the model of the images the defect is three Gaussian charges of either sign, at that centre and 4 Å above and below it, which add up to its own and are fitted to the far atoms' levels. A size check is what a cell of twice the area, relaxed again, would add to a line's initial-state part, going by the potential at that atom in our DFT code's HSE06. The values don't include it.", "mean_lines_of_the_clean_stack": [{"line": "In 3d", "layer": "amorphous In₃GaZn₂O₈", "inner_atoms": 18, "of_which_a_hole_counts_in_the_mean": 3, "shift_eV": "the zero", "In 3d binding energy from the valence edge of amorphous In₃GaZn₂O₈, less that of gaseous InCl₃ from the vacuum, eV": {"HSE06": -11.09, "r²SCAN": -10.31, "PBEsol": -10.1}, "standard_deviation_of_their_initial_state_shifts_in_PBEsol_eV": 0.25, "slope_of_the_layer's_initial_state_shifts_along_z_in_PBEsol_eV_per_nm": 0.07, "part of the line that is screening by the other layers, in the continuum model, eV": 0.03}, {"line": "Ga 2p", "layer": "amorphous In₃GaZn₂O₈", "inner_atoms": 6, "of_which_a_hole_counts_in_the_mean": 3, "shift_eV": "the zero", "Ga 2p binding energy from the valence edge of amorphous In₃GaZn₂O₈, less that of gaseous GaCl₃ from the vacuum, eV": {"HSE06": -10.93, "r²SCAN": -10.17, "PBEsol": -9.94}, "standard_deviation_of_their_initial_state_shifts_in_PBEsol_eV": 0.24, "slope_of_the_layer's_initial_state_shifts_along_z_in_PBEsol_eV_per_nm": 0.07, "part of the line that is screening by the other layers, in the continuum model, eV": 0.04}, {"line": "O 1s", "layer": "amorphous In₃GaZn₂O₈", "inner_atoms": 47, "of_which_a_hole_counts_in_the_mean": 3, "shift_eV": "the zero", "O 1s binding energy from the valence edge of amorphous In₃GaZn₂O₈, eV": {"HSE06": 527.79, "r²SCAN": 528.61, "PBEsol": 528.94}, "standard_deviation_of_their_initial_state_shifts_in_PBEsol_eV": 0.36, "slope_of_the_layer's_initial_state_shifts_along_z_in_PBEsol_eV_per_nm": 0.07, "part of the line that is screening by the other layers, in the continuum model, eV": 0.03}, {"line": "Al 2p", "layer": "amorphous Al₂O₃", "inner_atoms": 25, "of_which_a_hole_counts_in_the_mean": 3, "shift_eV": "the zero", "Al 2p binding energy on a scale that puts the mean O 1s line of the amorphous Al₂O₃ at 531 eV, eV": {"HSE06": 74.49, "r²SCAN": 74.42, "PBEsol": 74.34}, "standard_deviation_of_their_initial_state_shifts_in_PBEsol_eV": 0.36, "slope_of_the_layer's_initial_state_shifts_along_z_in_PBEsol_eV_per_nm": 0.36, "part of the line that is screening by the other layers, in the continuum model, eV": -0.06}, {"line": "O 1s", "layer": "amorphous Al₂O₃", "inner_atoms": 37, "of_which_a_hole_counts_in_the_mean": 3, "shift_eV": "the zero", "standard_deviation_of_their_initial_state_shifts_in_PBEsol_eV": 0.4, "slope_of_the_layer's_initial_state_shifts_along_z_in_PBEsol_eV_per_nm": 0.36, "part of the line that is screening by the other layers, in the continuum model, eV": -0.06}], "the_same_atoms_in_the_clean_stack": [{"atom": "Al168", "place": "1.6 Å into the amorphous Al₂O₃ from interface 1", "bonds_angstrom": {"O61": 1.747, "O259": 1.773, "O83": 1.819, "O133": 1.859, "O250": 2.111}, "iao_charge": 1.31, "Al 2p shift, eV": {"HSE06": -0.48, "r²SCAN": -0.48, "PBEsol": -0.47}, "parts_of_PBEsol's_shift_eV": {"initial_state": -0.42, "final_state": -0.05}}, {"atom": "Ga8", "place": "1.0 Å into the amorphous In₃GaZn₂O₈ from interface 1", "bonds_angstrom": {"O253": 1.809, "O204": 1.839, "O117": 1.844, "O83": 1.844}, "iao_charge": 1.11, "Ga 2p shift, eV": {"HSE06": -0.54, "r²SCAN": -0.51, "PBEsol": -0.45}, "parts_of_PBEsol's_shift_eV": {"initial_state": -0.6, "final_state": 0.15}}, {"atom": "In12", "place": "1.0 Å into the amorphous In₃GaZn₂O₈ from interface 1", "bonds_angstrom": {"O74": 2.075, "O83": 2.084, "O119": 2.126, "O259": 2.153, "O268": 2.167}, "iao_charge": 1.26, "In 3d shift, eV": {"HSE06": 0.32, "r²SCAN": 0.3, "PBEsol": 0.3}, "parts_of_PBEsol's_shift_eV": {"initial_state": 0.14, "final_state": 0.16}}, {"atom": "O246", "place": "1.8 Å into the amorphous In₃GaZn₂O₈ from interface 1", "bonds_angstrom": {"Zn47": 1.839, "Ga18": 1.839, "In40": 2.156}, "bond_angles_degrees": [96, 130, 133], "iao_charge": -0.99, "O 1s shift, eV": {"HSE06": -0.53, "r²SCAN": -0.47, "PBEsol": -0.42}, "parts_of_PBEsol's_shift_eV": {"initial_state": -0.78, "final_state": 0.36}}, {"atom": "O259", "place": "1.1 Å into the amorphous Al₂O₃ from interface 1", "bonds_angstrom": {"Al168": 1.773, "Al180": 1.845, "In12": 2.153}, "bond_angles_degrees": [95, 101, 144], "iao_charge": -0.9, "O 1s shift, eV": {"HSE06": -0.92, "r²SCAN": -0.95, "PBEsol": -0.92}, "parts_of_PBEsol's_shift_eV": {"initial_state": -0.39, "final_state": -0.53}}], "with_the_defect": [{"charge": "+2", "net_spin_moment_mu_B": 0, "Fermi levels at which our DFT code's HSE06 has it lowest of the charges that stayed at the defect, in eV over the valence edge of amorphous In₃GaZn₂O₈ where that layer comes nearest, in a gap of 2.26 eV": [0.0, 2.26], "place": "0.1 Å into the amorphous In₃GaZn₂O₈ from interface 1", "new_bonds_angstrom": {"Ga8–O61": 2.01, "Ga8–O246": 2.01, "In12–O253": 2.05, "Ga18–O129": 1.9, "Al172–O221": 1.99}, "broken_bonds_angstrom": {"Ga18–O253": 3.2, "In40–O246": 3.35, "O61–Al184": 3.47, "Al186–O250": 2.4}, "atoms_with_a_hole": [{"atom": "Al168", "which": "1.9 Å from the defect's centre", "place": "1.8 Å into the amorphous Al₂O₃ from interface 1", "bonds_angstrom": {"O259": 1.717, "O61": 1.718, "O250": 1.828, "O133": 1.828}, "iao_charge": 1.34, "Al 2p shift, eV": {"HSE06": 0.58, "r²SCAN": 0.55, "PBEsol": 0.53}, "parts_of_PBEsol's_shift_eV": {"initial_state": 0.54, "final_state": -0.01}, "change_eV": {"HSE06": 1.06, "r²SCAN": 1.03, "PBEsol": 1.0}, "parts_of_PBEsol's_change_eV": {"initial_state": 0.96, "final_state": 0.04}}, {"atom": "Ga8", "which": "1.9 Å from the defect's centre", "place": "0.8 Å into the amorphous In₃GaZn₂O₈ from interface 1", "bonds_angstrom": {"O253": 1.851, "O204": 1.896, "O117": 1.938, "O61": 2.01, "O246": 2.014}, "iao_charge": 1.12, "Ga 2p shift, eV": {"HSE06": 0.09, "r²SCAN": 0.09, "PBEsol": 0.11}, "parts_of_PBEsol's_shift_eV": {"initial_state": -0.07, "final_state": 0.18}, "change_eV": {"HSE06": 0.63, "r²SCAN": 0.59, "PBEsol": 0.56}, "parts_of_PBEsol's_change_eV": {"initial_state": 0.53, "final_state": 0.03}}, {"atom": "In12", "which": "2.2 Å from the defect's centre", "place": "1.1 Å into the amorphous In₃GaZn₂O₈ from interface 1", "bonds_angstrom": {"O253": 2.046, "O74": 2.086, "O119": 2.107, "O259": 2.113, "O268": 2.167}, "iao_charge": 1.25, "In 3d shift, eV": {"HSE06": 0.47, "r²SCAN": 0.44, "PBEsol": 0.46}, "parts_of_PBEsol's_shift_eV": {"initial_state": 0.31, "final_state": 0.15}, "change_eV": {"HSE06": 0.15, "r²SCAN": 0.15, "PBEsol": 0.17}, "parts_of_PBEsol's_change_eV": {"initial_state": 0.17, "final_state": 0.0}}, {"atom": "O246", "which": "3.5 Å from the defect's centre", "place": "1.5 Å into the amorphous In₃GaZn₂O₈ from interface 1", "bonds_angstrom": {"Ga18": 1.791, "Zn47": 1.945, "Ga8": 2.014}, "bond_angles_degrees": [116, 117, 127], "iao_charge": -0.91, "O 1s shift, eV": {"HSE06": 0.72, "r²SCAN": 0.73, "PBEsol": 0.7}, "parts_of_PBEsol's_shift_eV": {"initial_state": 0.4, "final_state": 0.3}, "change_eV": {"HSE06": 1.25, "r²SCAN": 1.21, "PBEsol": 1.11}, "parts_of_PBEsol's_change_eV": {"initial_state": 1.18, "final_state": -0.07}}, {"atom": "O259", "which": "2.4 Å from the defect's centre", "place": "0.9 Å into the amorphous Al₂O₃ from interface 1", "bonds_angstrom": {"Al168": 1.717, "Al180": 1.933, "In12": 2.113}, "bond_angles_degrees": [102, 108, 138], "iao_charge": -0.88, "O 1s shift, eV": {"HSE06": 0.02, "r²SCAN": -0.03, "PBEsol": -0.05}, "parts_of_PBEsol's_shift_eV": {"initial_state": 0.5, "final_state": -0.55}, "change_eV": {"HSE06": 0.95, "r²SCAN": 0.92, "PBEsol": 0.87}, "parts_of_PBEsol's_change_eV": {"initial_state": 0.89, "final_state": -0.02}}], "near_atoms_angstrom": {"O61": [0.25, 1.05, 1.13], "O253": [0.32, 0.25, -1.69], "Ga8": [-0.16, 1.74, -0.72], "Al168": [0.48, -0.5, 1.82], "In12": [1.12, -1.52, -1.05], "O259": [1.55, -1.58, 1.01], "O119": [-0.76, -2.43, -0.74], "O117": [-2.07, 1.74, -1.07], "O133": [-1.1, -1.23, 2.39], "O225": [-2.89, -0.95, 0.25], "Al172": [-0.2, 2.66, 1.95], "O204": [-0.41, 3.33, 0.29], "Ga7": [-2.46, -1.94, -1.29], "In25": [-3.15, 1.19, 0.64], "O246": [1.38, 2.84, -1.4], "Zn53": [0.04, 0.28, -3.59], "O229": [-2.0, 2.16, 2.15]}, "PBEsol's initial-state changes of the near atoms' lines, with no hole, eV": {"O61 1s": 1.22, "O253 1s": 0.27, "Ga8 2p": 0.53, "Al168 2p": 0.96, "In12 3d": 0.17, "O259 1s": 0.89, "O119 1s": 0.37, "O117 1s": 0.11, "O133 1s": 1.02, "O225 1s": 0.38, "O204 1s": -0.19, "Ga7 2p": 0.34, "O246 1s": 1.18, "Zn53 2p": 0.39, "O229 1s": 0.37}}, {"charge": "0", "net_spin_moment_mu_B": 0, "Fermi levels at which our DFT code's HSE06 has it lowest of the charges that stayed at the defect, in eV over the valence edge of amorphous In₃GaZn₂O₈ where that layer comes nearest, in a gap of 2.26 eV": "none", "place": "0.1 Å into the amorphous In₃GaZn₂O₈ from interface 1", "new_bonds_angstrom": {"Ga8–In12": 2.71, "Zn47–O268": 2.02}, "broken_bonds_angstrom": {"In12–O268": 3.37, "Zn47–O240": 3.01}, "atoms_with_a_hole": [{"atom": "Al168", "which": "2.1 Å from the defect's centre", "place": "1.9 Å into the amorphous Al₂O₃ from interface 1", "bonds_angstrom": {"O61": 1.722, "O259": 1.745, "O133": 1.821, "O250": 1.841}, "iao_charge": 1.29, "Al 2p shift, eV": {"HSE06": 0.06, "r²SCAN": 0.02, "PBEsol": 0.03}, "parts_of_PBEsol's_shift_eV": {"initial_state": 0.24}, "change_eV": {"HSE06": 0.54, "r²SCAN": 0.51, "PBEsol": 0.5}, "parts_of_PBEsol's_change_eV": {"initial_state": 0.66, "final_state": -0.16}, "size_check_eV": 0.07}, {"atom": "Ga8", "which": "1.8 Å from the defect's centre", "place": "1.1 Å into the amorphous In₃GaZn₂O₈ from interface 1", "bonds_angstrom": {"O253": 1.831, "O117": 1.856, "O204": 1.857, "In12": 2.714}, "iao_charge": 0.82, "Ga 2p shift, eV": {"HSE06": -0.62, "r²SCAN": -0.59, "PBEsol": -0.46}, "parts_of_PBEsol's_shift_eV": {"initial_state": 0.0, "final_state": -0.46}, "change_eV": {"HSE06": -0.08, "r²SCAN": -0.08, "PBEsol": -0.01}, "parts_of_PBEsol's_change_eV": {"initial_state": 0.6}, "size_check_eV": 0.04}, {"atom": "In12", "which": "1.6 Å from the defect's centre", "place": "1.0 Å into the amorphous In₃GaZn₂O₈ from interface 1", "bonds_angstrom": {"O74": 2.114, "O119": 2.172, "O259": 2.208, "Ga8": 2.714}, "iao_charge": 0.82, "In 3d shift, eV": {"HSE06": 0.24, "r²SCAN": 0.25, "PBEsol": 0.27}, "parts_of_PBEsol's_shift_eV": {"initial_state": 0.52, "final_state": -0.25}, "change_eV": {"HSE06": -0.08, "r²SCAN": -0.05, "PBEsol": -0.02}, "parts_of_PBEsol's_change_eV": {"initial_state": 0.38, "final_state": -0.4}, "size_check_eV": 0.05}, {"atom": "O246", "which": "4.9 Å from the defect's centre", "place": "1.8 Å into the amorphous In₃GaZn₂O₈ from interface 1", "bonds_angstrom": {"Ga18": 1.814, "Zn47": 1.867, "In40": 2.153}, "bond_angles_degrees": [94, 123, 137], "iao_charge": -0.99, "parts_of_PBEsol's_shift_eV": {"initial_state": -0.96, "final_state": 0.35}, "change_eV": {"PBEsol": -0.2}, "parts_of_PBEsol's_change_eV": {"initial_state": -0.18, "final_state": -0.02}, "size_check_eV": 0.28}, {"atom": "O259", "which": "2.5 Å from the defect's centre", "place": "0.9 Å into the amorphous Al₂O₃ from interface 1", "bonds_angstrom": {"Al168": 1.745, "Al180": 1.911, "In12": 2.208}, "bond_angles_degrees": [95, 125, 131], "iao_charge": -0.87, "O 1s shift, eV": {"HSE06": -0.45, "r²SCAN": -0.47, "PBEsol": -0.48}, "parts_of_PBEsol's_shift_eV": {"initial_state": 0.37, "final_state": -0.85}, "change_eV": {"HSE06": 0.47, "r²SCAN": 0.48, "PBEsol": 0.44}, "parts_of_PBEsol's_change_eV": {"initial_state": 0.76, "final_state": -0.32}, "size_check_eV": 0.06}], "near_atoms_angstrom": {"In12": [0.77, -0.98, -0.98], "Ga8": [-0.51, 1.41, -1.01], "Al168": [-0.66, 1.93], "O259": [1.61, -1.68, 0.93], "O61": [0.68, 1.04, 2.21], "O119": [-0.74, -2.53, -0.82], "O204": [-0.42, 2.84, 0.17], "O253": [1.54, -2.34], "O133": [-1.02, -1.33, 2.38], "O225": [-2.85, -0.98, 0.27], "O117": [-2.35, 1.45, -1.26], "Al172": [-0.1, 2.62, 1.95], "Ga7": [-2.47, -1.97, -1.27], "In25": [-3.24, 1.16, 0.64], "O229": [-1.96, 2.05, 2.14], "O74": [2.24, -1.37, -2.45], "Al146": [-2.59, -2.01, 1.71], "O246": [1.49, 4.31, -1.7]}, "PBEsol's initial-state changes of the near atoms' lines, with no hole, eV": {"In12 3d": 0.38, "Ga8 2p": 0.6, "Al168 2p": 0.66, "O259 1s": 0.76, "O61 1s": 0.38, "O119 1s": 0.08, "O204 1s": 0.04, "O253 1s": -0.05, "O133 1s": 0.4, "O225 1s": -0.01, "O117 1s": 0.06, "Al172 2p": -0.02, "Ga7 2p": 0.09, "In25 3d": 0.03, "O229 1s": -0.04, "O74 1s": 0.03, "Al146 2p": 0.08}}], "agreement_of_the_functionals_on_the_changes": {"margin": 0.1, "all methods": {"on_each_atom's_sign": {"agree": 8, "disagree": 0, "too_close_to_tell": 2}, "on_each_pair's_order": {"agree": 42, "disagree": 0, "too_close_to_tell": 3}}, "r²SCAN against HSE06": {"on_each_atom's_sign": {"agree": 8, "disagree": 0, "too_close_to_tell": 2}, "on_each_pair's_order": {"agree": 42, "disagree": 0, "too_close_to_tell": 3}, "mean_difference": -0.012, "mean_absolute_difference_as_percent_of_the_mean_size": 4.1, "mean_absolute_difference_in_changes_between_atoms_as_percent_of_their_mean_size": 4.7}, "PBEsol against HSE06": {"on_each_atom's_sign": {"agree": 8, "disagree": 0, "too_close_to_tell": 2}, "on_each_pair's_order": {"agree": 42, "disagree": 0, "too_close_to_tell": 3}, "mean_difference": -0.025, "mean_absolute_difference_as_percent_of_the_mean_size": 10.9, "mean_absolute_difference_in_changes_between_atoms_as_percent_of_their_mean_size": 12.8}}, "median minutes for one hole on 32 CPUs, with each functional starting from the last one's orbitals": {"PBEsol": 5.3, "r²SCAN": 4.6, "HSE06": 49.2}, "run_times": ["single points of the ground state in VASP, in PBEsol, then r²SCAN, then HSE06, 3 runs (269 to 270 atoms): 4,531 to 5,388 s each on 32 vCPUs (AMD EPYC).", "single points with a core hole in VASP, in PBEsol, then r²SCAN, then HSE06, 30 runs (269 to 270 atoms): 2,311 to 4,992 s each on 32 vCPUs (AMD EPYC, Intel Xeon)."]}